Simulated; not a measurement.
{"formula": "SnO2", "space_group": "Pa-3", "property": "point defect", "of": {"defect": "interstitial Sn"}, "method": {"name": "r²SCAN supercell at one k-point, searched from several starting structures in PBEsol, relaxed in VASP, given its energies by single points in our DFT code, corrected for its size, and set against HSE06's band edges", "program": "VASP 6.6.1 for the supercells' structures, with our DFT code for their energies, our DFT code for the band edges and the permittivity, and pydefect 0.10.1 for the correction", "known_error": "This sort of defect wasn't checked systematically, but donors' levels deeper than 0.1 eV were 0.4 eV from measured ones on average, and anion vacancies' 0.6 eV; formation energies were 0.5 eV off for Schottky and Frenkel pairs, nearly all in halides, and a like calculation of neutral oxygen vacancies was 0.8 eV off. All those tests but the oxygen vacancies' had VASP's energies for the supercells, and not our DFT code's. The cells weren't relaxed again in our DFT code, which would usually change the energies only slightly."}, "notes": ["The remaining notes are on the crystal's structure and ground state.", "The gap of an oxide of Zn, Cd, In or tetravalent Sn in r²SCAN is often half the real one."], "caution": "Some of these results are doubtful; see the notes after them.", "values": {"host_band_gap_eV": 2.57, "stable_charges": null, "transition_levels": [{"charges": "+4/+3", "above_valence_band_eV": null, "below_conduction_band_eV": null}, {"charges": "+3/+2", "above_valence_band_eV": 1.99, "below_conduction_band_eV": 0.58}, {"charges": "+2/+1", "above_valence_band_eV": 2.54, "below_conduction_band_eV": 0.02, "kind": "shallow donor"}, {"charges": "+1/0", "above_valence_band_eV": 2.56, "below_conduction_band_eV": 0.01, "kind": "shallow donor"}], "formation_energy_with_fermi_level_at_valence_band_top_eV": {"+4": null, "+3": -2.86, "+2": -0.87, "+1": null, "0": 4.23}, "formation_energy_with_fermi_level_in_mid_gap_eV": null, "growth_for_these_energies": {"favours_the_defect": "most", "chemical_potentials_from_elements_at_0_K_eV": {"Sn": -0.33}, "in_equilibrium_with": ["solid Sn₃O₄ (structure by analogy)"]}, "opposite_growth": {"chemical_potentials_from_elements_at_0_K_eV": {"Sn": -3.11}, "in_equilibrium_with": ["O₂ gas at 1000 K and 1 bar"], "adds_to_formation_energy_eV": 2.78}, "unpaired_electrons": {"+4": 0, "+3": 1, "+2": 0}}, "structure": {"cell": {"a": 5.101}, "sites": [["Sn", "4a", 0, 0, 0], ["O", "8c", 0.3397, 0.3397, 0.3397]], "relaxed_in": "r²SCAN", "starting_structure": "a calculated one from the Materials Project"}, "ground_state": {"method": "r²SCAN", "program": "our DFT code", "energy_above_hull_meV_per_atom": 99, "magnetic_order": "none"}, "notes_on_the_results": {"notes": ["Charges from +4 to 0 were calculated, in a supercell of 96 atoms whose images lie 10.2 Å apart. There, at one mean-value k-point, away from Γ, VASP relaxed 15 defect structures with PBEsol, and then, with r²SCAN, the best at each charge that the defect held. A relaxation stops, often at its first step in the second functional, once it is predicted to gain under 4 meV more in the first or 8 meV in the second, and that gain is counted. One that runs out of steps may have up to 50 meV left. The size correction (after Kumagai and Oba) uses a static permittivity of 21.", "Aligned by the mean electrostatic potential, HSE06's valence-band top lies 0.85 eV below r²SCAN's, and its conduction-band bottom 0.09 eV above r²SCAN's, whose gap is 1.62 eV with the supercell's settings. These values leave out spin–orbit coupling, which hardly changes the ground state's gap. Unless it is said below, a deep level stays put while those edges move, so its depth changes by that edge's shift.", "The formation energies and levels are from single points in our DFT code with r²SCAN, at the same k-point, on the structures that VASP relaxed: the perfect cell's and the defect's at charges of +4, +3 and +2. The elements' energies are our DFT code's too, as the chemical potentials are. The structures, the spins, the orbitals that decide which states count, the band masses and the relaxation that follows a capture are VASP's. So are r²SCAN's own gap and band edges above.", "The level (+2/+1) is shallow: no deeper state of its electron was found by a search that began in PBEsol, and a hydrogen-like model with a calculated band mass of 0.18 free-electron masses binds it by roughly 0.023 eV. The level (+1/0) is shallow: no deeper state of its electron was found by a search that began in PBEsol, and a hydrogen-like model with a calculated band mass of 0.18 free-electron masses binds it by under 0.01 eV.", "At a charge of +2, it has 5 O at 1.96 to 2.29 Å, and one Sn atom has moved 1.3 Å away from it. At a charge of +3, with one unpaired electron and 68% of the atoms' spin on two Sn and four O, it has 5 O at 1.94 to 2.21 Å, and one Sn atom has moved 1.3 Å away from it. At a charge of +4, it has 6 O at 1.93 to 2.13 Å, and one Sn atom has moved 1.4 Å away from it.", "From its element at 0 K, whatever else that would form, it costs 0.33 eV less.", "The following capture's numbers are only for information, and aren't settled, since the energy of one of its two charges isn't. At a charge of +3 the defect can capture a hole from the valence-band top, which frees 1.42 eV. The atoms then move, and give 0.38 eV to phonons, so the emission peaks at 1.03 eV. Of that relaxation, 0.27 eV is the correction for the cell's size, mostly for the ions' polarisation beyond it. The motion and its forces are only those within the cell. By the forces that set off that motion, the phonons' mean energy is 101 meV, and so the Huang–Rhys factor is 3.8. That makes the band 0.46 eV wide at half its height in the cold, and 0.47 eV at 300 K. The two states' parabolas cross 0.70 eV up, which is the classical barrier to capture without light. Any error in HSE06's gap passes into these energies.", "No run was made at a negative charge, since the search stops where PBEsol shows no level of the defect's own for more electrons, so such a state isn't ruled out. No search was made for a distortion that traps its electron on the host's atoms, and one so light is taken to stay free.", "A separate search, for the crystal's doping limits, found this defect lower, with a formation energy at the valence-band top of −4.93 eV at a charge of +5 and −4.43 eV at +4 (for a charged state, that is VASP's energy plus the two codes' difference in this study). So which charges are stable isn't settled, nor is any level or energy that this undercuts.", "These numbers aren't settled, and are only for information. With the Fermi level at the valence-band top, the formation energy came out at −4.28 eV at a charge of +4. Counted from the valence-band top, the runs put the level (+4/+3) at 1.42 eV.", "O₂ is taken as no richer than at 1000 K and 1 bar, and all else is at 0 K. With the Fermi level near enough to the valence-band top its energy is below zero, so it would form until it had pushed the Fermi level back.", "The size correction reaches 2.2 eV, so the energy at a charge of +4 is less sure. Each charge's spin was chosen at a k-point that splits degenerate levels, and in PBEsol unless another came close there, so a higher one may be the true one. Only the nearest neighbours are listed, so longer bonds may be left out. HSE06 often makes so wide a gap too narrow, by a few tenths of an eV or, in the widest, by over 2 eV, so levels may lie further from one edge or both than is given, and one just inside the true gap may be missed. The edges' error also passes into the formation energies of charged states, and of those with a shallow or localised carrier.", "At some charges this defect may be lower with a carrier that traps itself beside it, since such a trap wasn't sought at every charge. So the values that this is likeliest to change aren't given, and the others are for the structures that were found.", "The remaining notes are on the crystal's structure and ground state.", "The crystal lies 99 meV per atom above another structure of this formula, one from the Materials Project in space group P4_2/mnm."]}, "run_times": {"this_property": ["Our DFT code, r²SCAN single point (12 atoms, 5×5×5 k-mesh): 7 s on 4 vCPUs (Intel Xeon).", "Our DFT code, HSE06 single point with band energies (12 atoms, 5×5×5 k-mesh, bands at 1 k-point): 22 s on 16 vCPUs (Intel Xeon).", "Our DFT code, r²SCAN single point with band energies (12 atoms, 128 k-points, bands at 4 k-points): 6 s on 4 vCPUs (Intel Xeon).", "Our DFT code, r²SCAN DFPT Γ-point phonons, permittivity and Born charges with their ground state (12 atoms, 108 k-points, further k-points of its own for the field's response): 27 s on 16 vCPUs (AMD EPYC).", "pydefect, finite-size charge corrections, 16 runs: 2 to 4 s each on 4 vCPUs, summing to 43 s.", "Our DFT code, r²SCAN single point, 4 runs (1 k-point): from 9 s (96 atoms) to 65 s (97 atoms, spin-polarised, charged cell) on 4 vCPUs, summing to 2.5 min.", "Its runs, timed or not, include those on the perfect crystal, and any on an element, but not those behind its hull of competing phases."]}}